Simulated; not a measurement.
{"formula": "Tl2PbMnCl6", "space_group": "P-1", "property": "magnetic ordering temperature, exchange couplings and magnons", "method": {"name": "r²SCAN+U+rVV10 (U = 1.7 eV on Mn) fit to collinear orders' energies, with a classical Monte Carlo", "program": "The DFT code and UppASD 6.0.2", "known_error": "On oxides and fluorides with a U it was mostly too low, and came within a quarter of the measured ordering temperature for 7 of 9 in our first test but only 1 of 11 in a second, where it gave 0.1 to 2 times the measured one, and it was far too high for a ferromagnetic iodide."}, "notes": ["The couplings are from the energies of collinear orders, with the relaxed crystal held. 18 runs were made, in cells of up to 40 atoms. The k-meshes have 12 to 24 points.", "The Curie–Weiss temperature is much rougher than an ordering temperature, and can have the wrong sign where couplings compete.", "With the same couplings, quantum spins S would have mean-field and Curie–Weiss temperatures (S + 1)/S times as large as these classical ones.", "With a U the couplings and magnons may still be too strong. Classical spins order too low, which can hide that in the temperature.", "The values leave out spin–orbit coupling.", "The remaining notes are on the crystal's structure and ground state.", "In our tests on five chlorides and bromides, the gap in r²SCAN with a U was up to 1.5 eV too narrow.", "With spin–orbit coupling a gap in r²SCAN+U+rVV10 is usually too narrow, so it needn't be nearer the real one than the gap without.", "r²SCAN+U+rVV10 can choose the wrong magnetic order, or give one to a crystal that really has none."], "caution": "Some of these results are doubtful; see the notes after them.", "structure": {"cell": {"a": 7.241, "b": 7.288, "c": 7.321, "alpha": 90.54, "beta": 117.69, "gamma": 119.36}, "sites": [["Tl", "2i", 0.4984, 0.26, 0.7284], ["Pb", "1a", 0, 0, 0], ["Mn", "1g", 0, 0.5, 0.5], ["Cl", "2i", 0.0206, 0.8099, 0.3416], ["Cl", "2i", 0.0545, 0.6936, 0.8244], ["Cl", "2i", 0.4731, 0.6911, 0.6965]], "relaxed_in": "r²SCAN+U+rVV10 (U = 1.7 eV on Mn)", "starting_structure": "a calculated one from the Alexandria database"}, "values": {"neel_temperature_K": null}, "ground_state": {"method": "r²SCAN+U+rVV10", "program": "dft", "energy_above_hull_meV_per_atom": 42, "magnetic_order": "antiferromagnetic"}, "notes_on_the_results": {"notes": ["The fit is too poor for any of the figures below to be given as a value. Such a misfit comes from couplings of more than two spins, from orbitals that are filled differently in different orders, or from longer couplings than could be fitted.", "They are fitted to E = −Σ J e·e over pairs of unit vectors, so a positive J favours parallel spins. There are 6 couplings, out to 7.6 Å, which take in those of longer bonds. Of the couplings, 5 are too small to tell from none, and taken as none. The fit misses the energies by 1.2 meV per spin, where those energies span 3.5 meV per spin. The spins are Mn 5.0 μB, by the orders' net moments.", "The chief couplings in meV, each with the first atom's number of such neighbours and how their spins lie: Mn–Mn −0.80 (2 at 7.56 Å, opposed).", "All of one atom's couplings add up to: Mn +1.59 meV. In such a sum each counts as positive where it favours this order. In the model, parallel spins lie 1.6 meV per spin above this order, with the structure held.", "In the model this order is stable against every small turn, so no spiral, canting or other order lies lower.", "In a classical Monte Carlo (UppASD) it orders at 0.20 K, against 6.2 K in mean field. Its couplings of over a twentieth of the strongest join the spins only into chains. The Monte Carlo's figure then rests on what little holds the order together, and on the shape of the sample that was simulated, so it isn't given as a value. Whether and where the real crystal orders would also depend on quantum fluctuations and on the anisotropy, which is left out. The Curie–Weiss temperature is −6.2 K for these classical spins.", "Magnons, by UppASD's linear spin-wave theory without anisotropy: their band is 0.64 meV wide, and long waves travel at 0.73 km/s in the fastest direction. The long waves' speed in the slowest direction couldn't be settled."]}, "run_times": {"this_property": ["r²SCAN+U+rVV10 single point, 18 runs (spin-polarised): from 6 s (20 atoms, 18 k-points) to 27 s (40 atoms, 12 k-points) on 16 vCPUs, summing to 4.3 min.", "UppASD, classical Heisenberg Monte Carlo temperature scan with the model's ground state and spin waves (2 spins and 2 couplings per cell, supercells of some thousands of spins): 19 s on 16 vCPUs (Intel Xeon).", "Together these used 74 vCPU-minutes."]}}